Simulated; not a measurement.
{"material": "amorphous SiO₂/largely crystalline HfO₂ with an oxide layer of 75% Lu and 25% Ga", "family": "dipole layers between amorphous silica and largely crystalline hafnia", "design": {"dopant": "Ga", "codopant": "Lu", "share": 75}, "added_cations_1e14_per_cm2": {"Ga": 1.81, "Lu": 5.44}, "method": "Learned potentials made this structure. NEP89 quenched the two films, and PET-MAD relaxed them, and then, with every mass set to 25 u, melted the middle of the stack at 5000 K, held it at 3200 K for 4.5 ps, cooled it to 1400 K in 9 ps and then to 100 K, and relaxed it. r²SCAN at 500 eV (PAW, Γ point, dipole correction) then relaxed it for up to 12 steps, towards 0.12 eV/Å. Atoms tagged 0 stayed where the potentials put them, and those tagged 2 moved as one body. The undoped stacks' and crystalline oxides' values were calculated beforehand in the DFT code, with the same PAW files. A threshold shift is the vacuum step of a blank, which is the same stack with a layer of HfO₂, less this stack's.", "check_against_measurements": "This method missed its check: for six elements, differences between mean shifts were 0.32 V off, where 0.25 was allowed and predicting no change gives 0.44. That supports a large change's direction, and not its size. The other quantities are unchecked. No measured shift was compared for Ga. No measured shift was compared for Lu.", "limits": "There is no silicon channel, gate metal or fixed charge, and the layer was put at the interface by hand. The potentials have no explicit long-range electrostatics. PET-MAD's energies favour large dipoles more than r²SCAN's do, so it probably exaggerates differences between layers. The slab's free faces can set its gap. The melt's height is fixed by an assumed volume for each oxide, which the added thickness mostly repeats.", "note": "This is one small glass. Its step scatters from glass to glass by 0.6 to 1.2 V, depending on the layer, so only the mean of many is a prediction. A state's shares are as the DFT code divides it among the atoms, and another division would give other shares.", "zero_of_the_shifts": "The blank only adds HfO₂ to HfO₂, which should shift nothing, yet its vacuum step lies 0.26 ± 0.05 V from that of the stack with no layer, for an unknown cause. So the zero of these shifts is unsure by about that much, and those from the blank were mostly more negative than the measured ones. This layer's mean shift is negative from the blank and positive from the stack with no layer, so the calculation doesn't show which way it moves a threshold.", "threshold_shift_of_all_cells_V": {"mean": -0.138, "standard_error": 0.07, "cells": 128, "mean_from_the_stack_with_no_layer": 0.127}, "r2SCAN": {"vacuum_step_hafnia_less_silica_eV": -0.989, "slab_gap_eV": 4.011, "highest_filled_state_shares": {"O": 0.84, "Si": 0.0, "Hf": 0.05, "Lu": 0.12, "Ga": 0.0}, "lowest_empty_state_shares": {"O": 0.39, "Si": 0.0, "Hf": 0.6, "Lu": 0.0, "Ga": 0.0}, "threshold_shift_V": -1.014, "largest_force_left_eV_per_angstrom": 0.085, "dopants": {"Ga": {"effective_coordination_number": 3.9, "oxygen_bond_angstrom": 1.845, "share_of_its_oxygens_on_Si": 0.38, "share_of_its_oxygens_on_Hf": 0.62}, "Lu": {"effective_coordination_number": 5.72, "oxygen_bond_angstrom": 2.242, "share_of_its_oxygens_on_Si": 0.41, "share_of_its_oxygens_on_Hf": 0.67}}, "Si_O_Si_bridges": 42, "oxygens_on_one_Si": 12, "O_O_bonds": 0}, "structure_from_the_learned_potentials": {"cell_angstrom": [10.5, 10.5, 30.0], "elements": "O O Si O Si Si Si O O O O Si O O O O O O O Si O Si O Si O Si Si O O Si O Si O O O O O Si O O Si O Si Si O O Si O O O O Si Si O O O Si O Si O O O O O O O O Si O Si Si O Hf O O Hf O Hf O O Hf O Hf O O O O O Hf Hf O O Hf O O O O Hf O O Hf O O O O O O O Hf Hf O O O O Hf O Hf O Hf Hf O O Hf Hf Hf O O Hf O O Hf O Hf O O O O Hf O Hf O O O O O O O O O O Lu Ga O O O O Lu O Lu Lu Lu Ga O Lu", "tags": "01110001101101101001010101101101101111000100010111111011000110001001110122111111122221211221121121211211112212212122222112221121222221112211212111111111111111111111", "positions_angstrom": [[1.367, 3.552, 9.407], [10.265, 3.734, 11.239], [6.964, 4.774, 9.91], [2.535, 6.462, 19.49], [2.68, 0.043, 7.612], [1.785, 3.06, 7.911], [7.221, 2.867, 6.296], [4.058, 1.001, 12.439], [8.79, 9.381, 11.32], [1.906, 1.447, 7.844], [6.524, 0.414, 11.546], [2.905, 6.555, 11.737], [5.672, 4.278, 8.999], [1.895, 1.314, 13.878], [6.068, 7.272, 13.047], [3.459, 10.0, 8.958], [6.086, 2.149, 13.524], [0.466, 3.497, 6.986], [2.461, 7.602, 8.937], [1.3, 6.234, 18.458], [6.526, 1.433, 5.894], [0.696, 0.235, 13.764], [8.234, 2.994, 7.648], [7.839, 0.026, 10.684], [9.153, 5.465, 6.918], [5.64, 5.813, 12.496], [2.983, 2.123, 13.012], [6.089, 9.77, 7.128], [3.779, 3.159, 13.981], [8.944, 2.792, 11.331], [8.081, 5.749, 9.236], [10.407, 9.316, 11.244], [8.824, 1.333, 10.584], [5.876, 3.805, 6.508], [4.106, 5.564, 12.114], [0.476, 0.06, 12.134], [1.802, 5.546, 11.06], [1.34, 3.977, 10.94], [10.291, 7.312, 8.231], [7.688, 7.738, 7.706], [4.943, 3.433, 7.819], [2.268, 2.991, 11.838], [8.811, 6.591, 8.039], [9.366, 3.856, 6.766], [3.839, 0.305, 6.464], [3.591, 7.908, 11.032], [5.399, 0.698, 6.861], [0.262, 7.958, 12.06], [1.145, 9.225, 14.27], [5.579, 3.402, 15.938], [3.669, 8.531, 15.022], [0.964, 7.782, 13.524], [5.357, 3.37, 14.342], [5.242, 8.067, 8.918], [6.437, 5.681, 11.122], [3.47, 3.918, 18.826], [3.756, 8.474, 9.49], [8.5, 3.417, 5.376], [6.584, 8.789, 8.296], [7.689, 3.551, 10.666], [1.463, 9.923, 17.103], [1.533, 9.385, 7.315], [3.312, 3.668, 7.609], [7.314, 9.8, 9.345], [4.424, 7.212, 17.594], [0.505, 9.265, 9.708], [5.182, 1.82, 8.051], [9.015, 3.25, 14.403], [8.614, 1.314, 17.231], [5.621, 0.766, 12.841], [1.046, 8.33, 8.494], [9.991, 0.648, 14.721], [8.396, 9.648, 23.09], [4.898, 0.584, 24.617], [7.888, 2.485, 15.26], [1.436, 0.128, 19.071], [1.367, 3.977, 20.915], [6.237, 8.234, 17.378], [8.351, 9.479, 20.937], [4.817, 9.439, 20.953], [10.347, 2.683, 20.53], [10.143, 5.516, 22.808], [1.392, 4.397, 23.094], [3.146, 0.26, 22.805], [3.144, 5.507, 22.799], [1.221, 1.297, 20.81], [10.146, 0.265, 22.797], [5.005, 1.645, 20.655], [3.125, 8.667, 16.88], [6.646, 6.983, 24.19], [1.394, 0.582, 24.618], [2.353, 7.063, 13.158], [4.795, 0.203, 19.219], [1.391, 3.024, 24.568], [3.114, 1.286, 18.977], [10.446, 6.723, 19.274], [4.891, 3.026, 24.572], [7.087, 2.887, 17.168], [3.144, 2.982, 22.612], [5.971, 4.735, 13.672], [6.637, 2.874, 20.453], [8.393, 5.836, 24.624], [3.129, 9.279, 19.011], [0.376, 1.946, 18.565], [1.363, 9.058, 20.851], [8.859, 3.96, 17.462], [10.144, 8.239, 22.611], [6.645, 8.237, 22.607], [6.668, 7.946, 20.581], [10.146, 6.986, 24.196], [4.895, 5.834, 24.613], [4.938, 6.888, 20.652], [10.146, 2.989, 22.61], [8.482, 4.13, 20.832], [3.146, 6.981, 24.186], [3.145, 8.233, 22.603], [10.146, 1.732, 24.192], [6.647, 0.264, 22.8], [6.646, 1.73, 24.195], [3.194, 2.874, 20.376], [8.453, 1.669, 20.19], [8.396, 0.582, 24.618], [1.395, 9.647, 23.089], [3.145, 1.73, 24.196], [9.949, 8.242, 20.537], [0.906, 4.824, 17.826], [8.394, 8.278, 24.563], [3.265, 8.02, 20.569], [4.894, 8.275, 24.561], [8.397, 3.024, 24.565], [4.894, 4.393, 23.093], [6.646, 5.512, 22.802], [8.395, 4.399, 23.095], [6.6, 4.123, 18.782], [8.849, 8.821, 14.612], [8.386, 6.93, 20.748], [1.397, 8.276, 24.562], [4.896, 9.647, 23.089], [4.971, 4.151, 20.969], [8.216, 0.12, 18.886], [1.397, 5.835, 24.619], [6.401, 7.635, 15.528], [6.64, 2.985, 22.614], [6.406, 1.482, 18.526], [6.797, 6.83, 18.749], [6.565, 9.419, 19.165], [8.848, 4.854, 14.365], [10.011, 9.59, 18.934], [10.422, 3.177, 15.351], [1.449, 7.249, 17.14], [8.494, 5.516, 19.041], [10.06, 2.506, 17.062], [0.157, 6.893, 14.576], [8.008, 9.43, 17.049], [4.896, 9.81, 17.228], [5.985, 10.123, 13.963], [10.428, 5.321, 16.01], [8.993, 6.746, 16.646], [4.757, 5.482, 18.998], [8.128, 6.903, 14.56], [10.15, 8.632, 16.393], [5.267, 8.406, 14.273], [8.902, 2.548, 12.937], [7.992, 0.137, 15.2]]}, "structure_after_r2SCAN": {"cell_angstrom": [10.5, 10.5, 30.0], "elements": "O O Si O Si Si Si O O O O Si O O O O O O O Si O Si O Si O Si Si O O Si O Si O O O O O Si O O Si O Si Si O O Si O O O O Si Si O O O Si O Si O O O O O O O O Si O Si Si O Hf O O Hf O Hf O O Hf O Hf O O O O O Hf Hf O O Hf O O O O Hf O O Hf O O O O O O O Hf Hf O O O O Hf O Hf O Hf Hf O O Hf Hf Hf O O Hf O O Hf O Hf O O O O Hf O Hf O O O O O O O O O O Lu Ga O O O O Lu O Lu Lu Lu Ga O Lu", "tags": "01110001101101101001010101101101101111000100010111111011000110001001110122111111122221211221121121211211112212212122222112221121222221112211212111111111111111111111", "positions_angstrom": [[1.367, 3.552, 9.407], [10.193, 3.818, 11.165], [6.951, 4.793, 9.919], [2.514, 6.512, 19.384], [2.68, 0.043, 7.612], [1.785, 3.06, 7.911], [7.221, 2.867, 6.296], [4.068, 1.146, 12.372], [8.797, 9.461, 11.329], [1.906, 1.447, 7.844], [6.555, 0.571, 11.479], [2.854, 6.586, 11.691], [5.672, 4.278, 8.999], [1.941, 1.289, 13.885], [5.913, 7.475, 12.868], [3.459, 10.0, 8.958], [6.054, 2.431, 13.335], [0.466, 3.497, 6.986], [2.461, 7.602, 8.937], [1.271, 6.284, 18.365], [6.526, 1.433, 5.894], [0.729, 0.217, 13.753], [8.234, 2.994, 7.648], [7.858, 0.088, 10.642], [9.153, 5.465, 6.918], [5.569, 5.968, 12.421], [2.953, 2.19, 13.01], [6.089, 9.77, 7.128], [3.721, 3.265, 13.966], [8.927, 2.811, 11.267], [8.081, 5.749, 9.236], [10.414, 9.341, 11.239], [8.868, 1.371, 10.475], [5.876, 3.805, 6.508], [4.086, 5.595, 11.93], [0.532, 0.063, 12.118], [1.727, 5.596, 11.026], [1.281, 4.025, 10.925], [10.291, 7.312, 8.231], [7.688, 7.738, 7.706], [4.943, 3.433, 7.819], [2.156, 3.049, 11.881], [8.811, 6.591, 8.039], [9.366, 3.856, 6.766], [3.839, 0.305, 6.464], [3.532, 7.974, 11.034], [5.399, 0.698, 6.861], [0.258, 7.963, 12.019], [1.12, 9.184, 14.254], [5.586, 3.508, 15.851], [3.658, 8.729, 14.911], [0.936, 7.752, 13.488], [5.303, 3.55, 14.266], [5.242, 8.067, 8.918], [6.481, 5.725, 11.134], [3.448, 3.959, 18.693], [3.756, 8.474, 9.49], [8.5, 3.417, 5.376], [6.584, 8.789, 8.296], [7.633, 3.537, 10.649], [1.413, 9.984, 17.035], [1.533, 9.385, 7.315], [3.312, 3.668, 7.609], [7.314, 9.8, 9.345], [4.369, 7.273, 17.442], [0.505, 9.265, 9.708], [5.182, 1.82, 8.051], [8.963, 3.208, 14.33], [8.588, 1.303, 17.159], [5.647, 0.982, 12.755], [1.046, 8.33, 8.494], [9.992, 0.632, 14.665], [8.345, 9.71, 22.993], [4.847, 0.646, 24.52], [7.837, 2.411, 15.163], [1.391, 0.177, 19.013], [1.334, 4.03, 20.814], [6.159, 8.303, 17.281], [8.302, 9.534, 20.834], [4.75, 9.506, 20.866], [10.302, 2.753, 20.43], [10.093, 5.578, 22.711], [1.341, 4.459, 22.997], [3.095, 0.322, 22.708], [3.094, 5.569, 22.702], [1.098, 1.321, 20.745], [10.095, 0.327, 22.7], [4.998, 1.719, 20.549], [3.078, 8.757, 16.762], [6.595, 7.045, 24.093], [1.343, 0.644, 24.521], [2.349, 7.05, 13.146], [4.746, 0.267, 19.14], [1.341, 3.086, 24.471], [3.056, 1.337, 18.952], [10.429, 6.805, 19.17], [4.84, 3.088, 24.475], [7.055, 2.893, 17.074], [3.093, 3.044, 22.515], [5.846, 4.996, 13.705], [6.62, 2.956, 20.357], [8.342, 5.898, 24.527], [3.091, 9.324, 18.903], [0.354, 1.988, 18.483], [1.323, 9.113, 20.755], [8.833, 3.939, 17.351], [10.094, 8.301, 22.514], [6.594, 8.299, 22.51], [6.625, 7.976, 20.487], [10.095, 7.048, 24.099], [4.844, 5.896, 24.516], [4.887, 6.956, 20.542], [10.095, 3.051, 22.513], [8.433, 4.196, 20.728], [3.095, 7.043, 24.09], [3.094, 8.295, 22.506], [10.096, 1.794, 24.095], [6.596, 0.326, 22.703], [6.595, 1.792, 24.098], [3.178, 2.965, 20.271], [8.393, 1.73, 20.091], [8.346, 0.644, 24.521], [1.344, 9.709, 22.992], [3.095, 1.792, 24.099], [9.907, 8.297, 20.446], [0.843, 4.864, 17.78], [8.344, 8.34, 24.466], [3.218, 8.086, 20.474], [4.844, 8.337, 24.464], [8.346, 3.086, 24.468], [4.844, 4.454, 22.996], [6.595, 5.574, 22.705], [8.345, 4.461, 22.998], [6.576, 4.164, 18.66], [8.882, 8.783, 14.606], [8.349, 6.982, 20.609], [1.347, 8.338, 24.465], [4.846, 9.708, 22.992], [4.922, 4.23, 20.859], [8.149, 0.142, 18.828], [1.346, 5.897, 24.522], [6.381, 7.809, 15.394], [6.589, 3.047, 22.518], [6.369, 1.49, 18.404], [6.733, 6.875, 18.623], [6.488, 9.451, 19.086], [8.753, 4.806, 14.324], [9.966, 9.625, 18.835], [10.377, 3.148, 15.263], [1.423, 7.283, 17.037], [8.457, 5.595, 18.852], [10.026, 2.468, 16.967], [0.104, 6.8, 14.455], [7.982, 9.417, 17.021], [4.847, 9.887, 17.141], [6.004, 10.346, 13.896], [10.407, 5.279, 15.923], [8.954, 6.696, 16.603], [4.725, 5.546, 18.882], [8.102, 6.895, 14.53], [10.109, 8.646, 16.444], [5.248, 8.606, 14.155], [8.912, 2.513, 12.861], [7.999, 0.105, 15.152]]}, "run_times": ["melt and quench of 2 cells with the learned potential PET-MAD, 64 runs (164 atoms): 2,304 to 6,166 s each on 4 vCPUs (AMD EPYC, Intel Xeon).", "r²SCAN relaxation, 128 runs (164 atoms): 111 to 1,505 s each on 16 vCPUs (AMD EPYC, Intel Xeon).", "HSE06 single point, 4 runs (164 atoms): 470 to 1,416 s each on 16 vCPUs (AMD EPYC, Intel Xeon)."]}